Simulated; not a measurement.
{"formula": "ZrAuGa", "space_group": "P6_3/mmc", "property": "vacancy", "of": {"defect": "Ga vacancy", "charge": 0}, "method": {"name": "r²SCAN supercell, relaxed in a fixed cell", "program": "dft", "known_error": "In 25 pure metals the vacancy's energy was 0.3 eV from the measured one on average and up to 1.1 eV off; no alloy or metallic compound was checked, and of magnetic compounds only two oxides, whose O vacancies were 0.3 and 0.9 eV too high."}, "notes": ["It is in an antiferromagnetic supercell of 48 atoms that repeats every 10.0 Å.", "In the compound the chemical potential of Ga is at most its element's, and wherever it is lower, the vacancy costs less by as much.", "The values leave out spin–orbit coupling."], "caution": "Some of these results are doubtful; see the notes after them.", "structure": {"cell": {"a": 4.44, "c": 6.411}, "sites": [["Zr", "2a", 0, 0, 0], ["Au", "2c", "1/3", "2/3", 0.25], ["Ga", "2d", "1/3", "2/3", 0.75]], "relaxed_in": "r²SCAN", "starting_structure": "a guess, made by putting other elements into another crystal's structure, and relaxing or resizing it with learned potentials"}, "values": {"formation_energy_with_its_atom_put_in_its_element_eV": 1.83, "the_same_with_no_atom_moved_eV": 2.31, "element_as": "α-Ga (space group Cmce)", "change_of_net_moment_muB": 0.5}, "ground_state": {"method": "r²SCAN", "program": "dft", "energy_above_hull_meV_per_atom": 50, "magnetic_order": "antiferromagnetic", "kind_of_order_is_decided_in_this_method": false}, "notes_on_the_results": {"notes": ["Relaxing moves the nearest atoms: 3 Au by 0.08 Å inwards; 6 Zr by 0.10 Å inwards.", "A learned potential (PET-OMat) finds the crystal itself ready to distort, which may be its own error, so DFT started from the undistorted crystal. Other minima weren't looked for, and one may be lower.", "The remaining notes are on the crystal's structure and ground state.", "The crystal lies 50 meV per atom above another structure of this formula, one from the Materials Project in space group P-6m2.", "The magnetic order is undecided, since the lowest states are too close to rank with confidence. DFT often gives a metal weak moments that the real one lacks, so this one's may not be real."]}, "run_times": {"this_property": ["The learned potential PET-OMat, relaxations of a supercell with a vacancy (47 atoms, 1 defect position): 31 s on 16 vCPUs (AMD EPYC).", "r²SCAN relaxation in a fixed cell, 2 runs (3×3×3 k-mesh, spin-polarised): 90 s (48 atoms, 4 steps) and 1.8 min (47 atoms, 6 steps) on 16 vCPUs (AMD EPYC).", "r²SCAN single point, 3 runs (spin-polarised): from 40 s (12 atoms, 768 k-points) to 4.1 min (47 atoms, 192 k-points) on 16 vCPUs, summing to 6.0 min.", "r²SCAN single point (12 atoms, 108 k-points, spin-polarised): 11 s on 4 vCPUs (AMD EPYC).", "Together these used 2.6 vCPU-hours.", "Its runs, timed or not, include those on the perfect crystal, but not any shared ones behind its element's energy."]}}